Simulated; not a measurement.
{"formula": "BaTiO3", "space_group": "R3m", "property": "a dopant's or impurity's charge states, levels and formation energy", "of": {"defect": "Br on O's site"}, "series": ["Guests on O's site in BaTiO3 (R3m)", "Br on O's site in different crystals"], "results": {"r²SCAN": {"method": {"name": "r²SCAN supercell at one k-point, searched from several starting structures in PBEsol, corrected for its size, and set against HSE06's band edges, with the energies of the states that are stable or nearly so from a larger supercell of 130 atoms", "program": "VASP 6.6.1 for the supercells and the alignment of the band edges, and our DFT code for the host's permittivities, gap in HSE06 and competing phases, with our own scripts for the search, the relaxations and the size correction", "known_error": "As it's run here, 16 levels of single donors were 0.12 eV from measured ones on average, or 39% of their mean depth. It gave no value for 4 more, which may be the harder ones. The tests of the method as it's run here weren't blind: the calculation, and our rules for which values count, were refined after results on those cases had been seen, though nothing was fitted to them. With earlier builds and no larger supercell, a blind test missed our pass mark on 20 donors, whose depths were 0.15 eV from measured ones on average (75% of the mean depth). Formation energies were checked only for 8 interstitial 3d metals in Si, and were 0.43 eV (16%) from measured ones on average, and mostly too low.", "formation_energies": "They are VASP's, all lowered by 0.32 eV, which is our DFT code's difference from it on single points at a charge of +1, each with its own elements. That is because VASP's PAW files here are lighter. The codes' difference can change with the guest's valence and bonds, so at another charge most of that shift may not apply."}, "values": {"host_band_gap_in_HSE06_eV": 3.96, "stable_charges": [1, 0], "further_charges_may_be_stable": true, "transition_levels": [{"charges": "+1/0", "above_valence_band_eV": null, "below_conduction_band_eV": null}], "formation_energy_with_fermi_level_at_valence_band_top_eV": {"+1": 0.17, "0": null}, "formation_energy_with_fermi_level_in_mid_gap_eV": 2.15, "growth_for_these_energies": {"favours_the_defect": "most", "chemical_potentials_from_elements_at_0_K_eV": {"Br": -2.97, "O": -4.86}, "in_equilibrium_with": ["solid BaBr₂ from the Materials Project", "solid TiO from the Materials Project"]}, "unpaired_electrons": {"+1": 0, "0": 1}}, "bader_charges": {"method": "Bader's partition of r²SCAN's density in our DFT code, on VASP's structures and spins, in units of e. They are usually much smaller than formal charges.", "by_the_cell's_charge": {"+1": {"guest": -0.62, "atom_that_it_replaces": -1.29, "nearest_neighbours": [{"element": "Ba", "count": 4, "mean_charge": 1.56, "in_the_perfect_crystal": 1.58}, {"element": "Ti", "count": 2, "mean_charge": 2.22, "in_the_perfect_crystal": 2.3}, {"element": "O", "count": 2, "mean_charge": -1.25, "in_the_perfect_crystal": -1.29}]}}}, "second_code": {"method": "Our DFT code repeated the stable states in r²SCAN as single points on VASP's structures and spins, with its own PAW files and its own energies of the elements. It then searched each for a lower electronic state, with the spin free and the atoms held. The structures, the band edges, any change in a larger supercell and any hydrogen-like estimate are taken from the first calculation, so those aren't checked. For a localised carrier only the closed shell at its structure was repeated, since its energy is taken from that.", "formation_energy_from_the_elements_in_mid_gap": {"VASP_eV": 4.37, "dft_eV": 4.04, "difference_as_percent": -7.4}, "search_by_charge": {"+1": "It found no state more than 0.05 eV lower."}}}, "HSE06": {"method": {"name": "HSE06 supercell at one k-point, with the atoms relaxed from where r²SCAN left them after a search in PBEsol, and corrected for its size, with r²SCAN's changes of energy in a larger supercell of 130 atoms", "program": "Our DFT code, after the semilocal runs in VASP 6.6.1, with our own scripts for the search, the relaxations and the size correction", "known_error": "As it's run here, 19 levels of single donors were 0.10 eV from measured ones on average, or 32% of their mean depth. It gave no value for 1 more, which may be the harder ones. The tests of the method as it's run here weren't blind: the calculation, and our rules for which values count, were refined after results on those cases had been seen, though nothing was fitted to them. With an earlier build of VASP, no larger supercell and the atoms held, a blind test missed our pass mark on 20 donors, whose depths were 0.13 eV from measured ones on average (59% of the mean depth)."}, "values": {"host_band_gap_eV": 4.16, "stable_charges": [1, 0], "further_charges_may_be_stable": true, "transition_levels": [{"charges": "+1/0", "above_valence_band_eV": 3.96, "below_conduction_band_eV": 0.2}], "capture_of_a_carrier": {"charge_before": 0, "captures": "hole", "zero_phonon_line_eV": 3.96, "relaxation_energy_eV": 1.12, "mean_phonon_energy_meV": 73, "huang_rhys_factor": 15.3, "classical_barrier_to_nonradiative_capture_eV": 1.82, "emission_peak_if_radiative_eV": 2.85, "emission_width_at_300_K_eV": 0.71}}}, "DD-RSH-CAM": {"method": {"name": "DD-RSH-CAM supercell at one k-point, with the atoms relaxed from where r²SCAN left them after a search in PBEsol, and corrected for its size, with r²SCAN's changes of energy in a larger supercell of 130 atoms", "program": "Our DFT code, after the semilocal runs in VASP 6.6.1, with our own scripts for the search, the relaxations and the size correction", "known_error": "As it's run here, 20 levels of single donors were 0.15 eV from measured ones on average, or 50% of their mean depth, and mostly too deep. The tests of the method as it's run here weren't blind: the calculation, and our rules for which values count, were refined after results on those cases had been seen, though nothing was fitted to them. With an earlier build of VASP, no larger supercell and the atoms held, a blind test missed our pass mark on 17 donors, whose depths were 0.19 eV from measured ones on average (79% of the mean depth)."}, "values": {"host_band_gap_eV": 5.19, "stable_charges": [1, 0], "further_charges_may_be_stable": true, "transition_levels": [{"charges": "+1/0", "above_valence_band_eV": 4.29, "below_conduction_band_eV": 0.9}], "capture_of_a_carrier": {"charge_before": 0, "captures": "hole", "zero_phonon_line_eV": 4.29, "relaxation_energy_eV": 1.34, "mean_phonon_energy_meV": 75, "huang_rhys_factor": 17.8, "classical_barrier_to_nonradiative_capture_eV": 1.62, "emission_peak_if_radiative_eV": 2.95, "emission_width_at_300_K_eV": 0.79}}}}, "agreement": "The functionals r²SCAN, HSE06 and DD-RSH-CAM agree that this defect can turn positive (a donor level), and that it is stable at a charge of +1 and 0. A level counts here however deep it is, and needn't dope the crystal. Further charges may be stable in each. The one level that can be compared is (+1/0): HSE06 and DD-RSH-CAM put it 95% and 83% of the way up their gaps, and differ by 12% of the gap. Levels that aren't settled in r²SCAN are left out of this comparison, and may differ more. These results aren't independent: the hybrids start from r²SCAN's structures and spins, or from each other's, and try no other charge, and r²SCAN takes HSE06's band edges.", "formation_energy_from_the_elements_in_mid_gap": {"about": "The guest comes from its element at 0 K, and any atom that it replaces returns to its own, so no compound limits their chemical potentials. The Fermi level is in the middle of HSE06's gap, and each method has its own lowest charge there. The elements have r²SCAN's structures and magnetic orders in each method, but for weak moments and moves worth under 0.05 eV, and any change that r²SCAN found in a larger supercell is added in each. Unless it's noted otherwise, the r²SCAN and rev-vdW-DF2 values are VASP's, shifted by our DFT code's difference from it on single points in r²SCAN. The HSE06 value comes from the same code and supercells as its levels, with no dispersion forces. The rev-vdW-DF2 value comes from single points in VASP on r²SCAN's structures and spins, at each charge within 0.5 eV of the lowest in r²SCAN. HSE06's and rev-vdW-DF2's formation energies haven't been checked against measurements. The shift of VASP's values is 0.32 eV downwards.", "r²SCAN": {"program": "VASP, shifted towards our DFT code", "charge": 1, "energy_eV": 4.04}, "HSE06": {"program": "our DFT code", "charge": 1, "energy_eV": 3.78, "by_charge_with_fermi_level_at_valence_band_top_eV": {"+1": 1.71, "0": 5.67}}, "rev-vdW-DF2": {"program": "VASP, shifted towards our DFT code", "charge": 1, "energy_eV": 4.09}, "agreement": {"on_the_sign": "they agree", "spread_eV": 0.31, "spread_as_percent_of_the_mean_size": 8}}, "explaining_quantities": {"about": "These are for the first supercell, and the charges that came out stable, except those whose energy is only an estimate. Each functional relaxes from the last one's structure, and stops once it's predicted to gain under 8 meV more (16 in r²SCAN, after its first step), so distances may be a few hundredths of an Å off its own minimum, or still the last one's. One k-point can split bonds that should be equal, by as much as 6% for a soft centre in a narrow gap, and so a splitting of that size doesn't show a real distortion. A guest's move off its site may be false too. Orbitals are Kohn–Sham ones at the supercell's one k-point, which misses the band edges, and count from that functional's own valence-band top with no correction for the cell's charge, so they aren't transition levels. The nearest atoms needn't all be bonded.", "host_band_edges_on_r²SCAN's_structure_with_the_mean_potentials_aligned": {"r²SCAN": {"valence_band_top_eV": 0.0, "conduction_band_bottom_eV": 2.83}, "HSE06": {"valence_band_top_eV": -0.73, "conduction_band_bottom_eV": 3.23}}, "host_static_permittivity_in_r²SCAN_principal_values": [23.8, 46.5, 46.5], "r²SCAN": {"moments_and_shares": "within VASP's atomic spheres", "nearest_atoms_of_the_replaced_atom_Å": {"Ti": [1.89, 2.14]}, "by_charge": {"+1": {"nearest_atoms_Å": {"Ti": [2.39, 2.4], "O": [2.9, 2.91, 2.91, 2.92, 2.94, 2.94, 2.94, 2.95], "Ba": [2.94, 2.98]}, "guest_off_its_site_Å": 0.06, "largest_move_of_a_host_atom_Å": 0.46, "the_cell's_moment_μB": 0, "highest_filled_orbital": {"eV": -0.18, "percent_on_the_guest": 1}, "lowest_empty_orbital": {"eV": 2.75, "percent_on_the_guest": 0}}, "0": {"is_settled": false, "nearest_atoms_Å": {"Ti": [2.39, 2.4], "O": [2.92, 2.92, 2.92, 2.92, 2.93, 2.94, 2.96, 2.97], "Ba": [2.96]}, "guest_off_its_site_Å": 0.04, "largest_move_of_a_host_atom_Å": 0.47, "percent_of_the_trapped_carrier_on_the_guest": 0}}}, "HSE06": {"moments_and_shares": "Hirshfeld's and Voronoi's, in our DFT code", "nearest_atoms_of_the_replaced_atom_Å": {"Ti": [1.85, 2.19]}, "by_charge": {"+1": {"nearest_atoms_Å": {"Ti": [2.41, 2.43], "O": [2.9, 2.91, 2.92, 2.93, 2.95, 2.96, 2.96, 2.97], "Ba": [2.91, 2.99]}, "guest_off_its_site_Å": 0.08, "largest_move_of_a_host_atom_Å": 0.51, "the_cell's_moment_μB": 0, "highest_filled_orbital": {"eV": -0.22, "percent_on_the_guest": 2}, "lowest_empty_orbital": {"eV": 4.15, "percent_on_the_guest": 1}}, "0": {"nearest_atoms_Å": {"Ti": [2.4, 2.43], "O": [2.92, 2.92, 2.94, 2.94, 2.95, 2.96, 3.0], "Ba": [2.95, 3.0]}, "guest_off_its_site_Å": 0.06, "largest_move_of_a_host_atom_Å": 0.52, "the_cell's_moment_μB": 1, "moment_on_the_guest_μB": 0.01, "highest_filled_orbital": {"eV": 2.6, "percent_on_the_guest": 0}, "lowest_empty_orbital": {"eV": 4.19, "percent_on_the_guest": 1}}}}, "DD-RSH-CAM": {"moments_and_shares": "Hirshfeld's and Voronoi's, in our DFT code", "nearest_atoms_of_the_replaced_atom_Å": {"Ti": [1.84, 2.2]}, "by_charge": {"+1": {"nearest_atoms_Å": {"Ti": [2.42, 2.43], "O": [2.92, 2.92, 2.93, 2.93, 2.94, 2.95, 2.96, 2.97], "Ba": [2.92, 3.0]}, "guest_off_its_site_Å": 0.08, "largest_move_of_a_host_atom_Å": 0.52, "the_cell's_moment_μB": 0, "highest_filled_orbital": {"eV": -0.21, "percent_on_the_guest": 5}, "lowest_empty_orbital": {"eV": 5.18, "percent_on_the_guest": 1}}, "0": {"nearest_atoms_Å": {"Ti": [2.42, 2.43], "O": [2.92, 2.94, 2.94, 2.94, 2.95, 2.96, 3.02], "Ba": [2.96, 3.0, 3.01]}, "guest_off_its_site_Å": 0.07, "largest_move_of_a_host_atom_Å": 0.52, "the_cell's_moment_μB": 1, "moment_on_the_guest_μB": 0.01, "highest_filled_orbital": {"eV": 2.02, "percent_on_the_guest": 0}, "lowest_empty_orbital": {"eV": 5.22, "percent_on_the_guest": 1}}}}}, "structure": {"host": {"relaxed_in": "r²SCAN", "relaxed_by": "our DFT code", "cell": {"a": 5.68, "c": 6.994}, "sites": [["Ba", "3a", 0, 0, 0], ["Ti", "3a", 0, 0, 0.4865], ["O", "9b", 0.1634, 0.8366, 0.3496]], "starting_structure": "a measured one from the Crystallography Open Database"}, "defect_in_r²SCAN": {"supercell_vectors_Å": [[-5.68, 6.558, -4.663], [2.84, 8.198, 4.663], [5.68, 6.558, -4.663]], "the_16_nearest_atoms_from_the_guest_by_charge_Å": {"+1": [["Ti", -1.8, 1.04, 1.18], ["Ti", 1.6, -0.91, -1.55], ["O", -1.52, -0.78, 2.35], ["O", -0.07, 1.72, 2.35], ["O", 2.91, -0.02, -0.1], ["O", 1.49, -2.51, -0.09], ["Ba", 1.51, -0.85, 2.37], ["O", 0.11, -1.65, -2.43], ["O", 1.5, 0.76, -2.41], ["O", -2.94, 0.11, 0.05], ["O", -1.54, 2.51, 0.05], ["Ba", -1.54, -2.55, -0.13], ["Ba", 1.47, 2.6, -0.11], ["Ba", -1.5, 0.87, -2.49], ["O", -0.03, -3.2, 2.24], ["O", 2.76, 1.65, 2.26]], "0, not settled": [["Ti", -1.76, 0.99, 1.29], ["Ti", 1.61, -0.93, -1.52], ["O", 2.91, -0.05, -0.09], ["O", -0.07, 1.71, 2.36], ["O", -1.54, -0.8, 2.35], ["O", 1.49, -2.51, -0.09], ["O", 1.51, 0.73, -2.41], ["O", 0.11, -1.68, -2.42], ["O", -2.96, 0.05, 0.0], ["Ba", 1.52, -0.87, 2.39], ["O", -1.54, 2.54, 0.0], ["Ba", 1.5, 2.59, -0.09], ["Ba", -1.52, -2.58, -0.09], ["Ba", -1.5, 0.86, -2.49], ["O", -0.01, -3.23, 2.25], ["O", 2.76, 1.63, 2.27]]}}}, "notes": {"on all the methods": ["Charges from +1 to −1 were calculated, in a supercell of 60 atoms whose images lie 9.8 Å apart. There, at one mean-value k-point, away from Γ, VASP relaxed 14 defect structures with PBEsol, and then, with r²SCAN, the best at each charge that the defect held. A relaxation stops, often at its first step in the second functional, once it is predicted to gain under 4 meV more in the first or 8 meV in the second (16 after its first step), and that gain is counted. One that runs out of steps may have up to 50 meV left. The size correction (after Kumagai and Oba) uses a static permittivity of 24 to 47 by axis. Of the structures in PBEsol, 4 began from random distortions, at a charge of +1. Where PBEsol left other forms near the best there, the lowest few were relaxed in r²SCAN too. That stage found no clearly lower state that is counted.", "At a charge of −1 the extra electrons spread widely from each of the search's usual starting structures that settled in PBEsol, whose conduction band lies too low. So four distorted starting structures were relaxed again at a k-point where that band lies 0.08 eV higher. None gave a settled structure with those electrons localised in the gap. A DX centre isn't ruled out.", "Only the nearest neighbours are listed, so longer bonds may be left out.", "Every value leaves out spin–orbit coupling, which in r²SCAN hardly changes the host's gap.", "The host was relaxed with its symmetry kept. On a coarser k-mesh that both codes took, VASP's gap with the supercell's PAW files differs from our DFT code's in HSE06 by −0.079 eV (−2.0%), and in DD-RSH-CAM by −0.089 eV (−1.8%). The conduction-band bottom is set by our DFT code's gap, so depths below it from VASP's cells would change by as much against VASP's own.", "DD-RSH-CAM's share of exact exchange comes from the electronic permittivity in r²SCAN, and wasn't made self-consistent. Fitted to the screening in the random-phase approximation on r²SCAN's bands, its inverse range is 1.46 Å⁻¹.", "The search can still miss a lower structure. In 91 settled defects of a random sample, twelve further random starting structures at each charge that they held lowered the least energy at some Fermi level by over 0.1 eV in 11, in r²SCAN's first supercell. The median of those falls was 0.4 eV (17% of the gap), and the largest 1.9 eV. Counting unstable charges too, 27 of 424 states fell by over 0.1 eV. This record's values include no such further random structures.", "To scale any error here, 0.1 eV is 2.5% of this crystal's gap in HSE06. The tests and other runs of ours that the methods' notes cite mostly used earlier builds of the programs."], "on r²SCAN": ["Aligned by the mean electrostatic potential, HSE06's valence-band top lies 0.73 eV below r²SCAN's, and its conduction-band bottom 0.41 eV above r²SCAN's, whose gap is 2.83 eV with the supercell's settings. Unless it is said below, a deep level stays put while those edges move, so its depth changes by that edge's shift.", "With r²SCAN, VASP also relaxed the states that are stable or nearly so in a larger supercell, of 130 atoms whose images lie 12.7 Å apart, and corrected them likewise. That changed their energies by −0.08 eV at +1 and +0.23 eV at 0 with the electron trapped. The results include those changes, while the structures are the first cell's. Any other charge takes the change of the nearest one that was repeated without a trapped carrier. Counting from the valence-band top, the first cell alone gave (+1/0) at 3.62 eV. Not all of that is settled. A still larger cell might move (+1/0) by up to as much again, either way.", "It isn't known whether the defect can turn negative.", "At a charge of +1, it has 2 Ti at 2.40 Å, 2 O at 2.90 Å and 4 Ba at 2.94 to 3.04 Å, where O had 2 Ti at 1.87 to 2.16 Å, 4 Ba at 2.78 to 2.93 Å and 2 O at 2.85 Å. At a charge of 0 the defect has the localised electron. 50% of its orbital is on one Ti, with 16% in all on two more Ti nearby. The first Ti's 5 bonds to O, of 1.80 to 2.19 Å, change by between −0.08 and +0.15 Å, and its bond to Br, of 2.39 Å, hardly changes.", "These further numbers aren't settled. The distortion that traps the electron costs 0.58 eV, so that its light would peak at 3.35 eV.", "At a charge of 0 the electron is loosely trapped. In our tests such ones came out up to 1.1 eV deeper than in HSE06, so that charge's energy and levels aren't settled.", "These numbers aren't settled, and are only for information. With the Fermi level at the valence-band top, the formation energy came out at 4.10 eV at a charge of 0. A localised carrier's energy is from an orbital of the distorted cell without it, and moves with its band edge from r²SCAN to HSE06. Counted from the valence-band top, the runs put the level (+1/0) at 3.94 eV.", "Br₂ and O₂ are taken as no richer than at 1000 K and 1 bar, and all else is at 0 K.", "In such a compound of Ti, HSE06's gap may be too wide as well as too narrow, and the levels' depths err with it. The edges' error also passes into the formation energies of charged states, and of those with a shallow or localised carrier.", "The chemical potentials rest on energies at 0 K in r²SCAN, by our DFT code, of the elements, the host and any competing phases, each relaxed within its symmetry and searched for lower magnetic states in small cells. Those phases were picked from lists of known and predicted crystals by earlier calculations and learned potentials' estimates, so one may have been missed. Unmeasured cells that seem to be only the host with a little of the guest weren't counted.", "The formation energy depends only on the difference between the two chemical potentials, and other pairs may give the same."], "on HSE06": ["Our DFT code then relaxed the perfect cell and two of the defect's structures in HSE06, on the same lattice. The perfect cell's atoms moved by up to 0.04 Å, which gained 0.23 eV, and the defect's structures were given the same moves beforehand. The valence-band top and the gap of 4.16 eV are HSE06's by our DFT code for the crystal's own cell, whose atoms were relaxed likewise, but on a k-mesh and with its symmetry kept. That widened the gap by 0.20 eV.", "At each structure's end our DFT code searched for a lower electronic state, with the net spin free. The atoms were held in that search, so it can miss a state that is lower only once they have moved. For the states that count it found none more than 0.03 eV lower.", "With r²SCAN, VASP also relaxed the states that are stable or nearly so in a larger supercell, of 130 atoms whose images lie 12.7 Å apart, and corrected them likewise. That changed their energies by −0.08 eV at +1 and +0.23 eV at 0. HSE06 wasn't run in that cell, and its energies at those charges are given the same changes. A still larger cell might move a level by up to as much again, either way. Any other charge takes the change of the nearest one that was repeated without a trapped carrier. Where its own electron is spread and not trapped, that state takes the change of the one without it.", "As the Fermi level rises through the gap, the defect's charge goes from +1 to 0. (+1/0) lies 3.96 eV above the valence-band top and 0.20 eV below the conduction-band bottom. No negative state was found to be stable in the gap (but no starting structure put a second electron into the first one's distortion).", "Counting from the valence-band top, the study from r²SCAN's energies, in HSE06's gap of 3.96 eV on r²SCAN's structure, has (+1/0) at 3.94 eV. That study's energy at a charge of 0 isn't plain r²SCAN's, whose self-interaction tends to spread a carrier. The trapped electron's energy is taken from its orbital, as calculated in the same structure without that carrier. Not all of that study's levels are settled.", "At a charge of +1, it has 2 Ti at 2.41 to 2.43 Å, 4 O at 2.90 to 2.93 Å and 4 Ba at 2.91 to 3.08 Å, where O had 2 Ti at 1.83 to 2.21 Å, 4 Ba at 2.75 to 2.96 Å and 4 O at 2.85 to 2.92 Å. At a charge of 0, with one unpaired electron and 77% of the atoms' spin on one Ti, it has 2 Ti at 2.40 to 2.43 Å, 2 O at 2.92 Å and 4 Ba at 2.95 to 3.06 Å, where O had 2 Ti at 1.83 to 2.21 Å, 4 Ba at 2.75 to 2.96 Å and 2 O at 2.85 to 2.92 Å.", "The defect's own relaxation in HSE06 gained 0.10 eV at +1 and 0.18 eV at 0.", "At a charge of 0 the defect can capture a hole from the valence-band top, which frees 3.96 eV. The atoms then move, by 1.8 amu^½ Å in mass-weighted distance, and give 1.12 eV to phonons, so the emission peaks at 2.85 eV. That relaxation includes its change of +0.01 eV from the first supercell to the larger one in r²SCAN, since that cell changed the two charges' energies unequally. Of the first supercell's 1.11 eV, 0.31 eV is the correction for the cell's size, mostly for the ions' polarisation beyond it. The motion and its forces are only those within the cell. By the forces that set off that motion, the phonons' mean energy is 73 meV, and so the Huang–Rhys factor is 15. That makes the band 0.67 eV wide at half its height in the cold, and 0.71 eV at 300 K. The two states' parabolas cross 1.8 eV up, which is the classical barrier to capture without light. Any error in HSE06's gap passes into these energies. Stiff modes rule the phonons' mean energy, so the Huang–Rhys factor is a lower bound. This hybrid's light, as it's calculated here, wasn't checked against measurement.", "In such a compound of Ti, HSE06's gap may be too wide as well as too narrow, and the levels' depths err with it."], "on DD-RSH-CAM": ["Our DFT code then relaxed the perfect cell and two of the defect's structures in DD-RSH-CAM, on the same lattice. The perfect cell's atoms moved by up to 0.04 Å, which gained 0.33 eV, and the defect's structures were given the same moves beforehand. The valence-band top and the gap of 5.19 eV are DD-RSH-CAM's by our DFT code for the crystal's own cell, whose atoms were relaxed likewise, but on a k-mesh and with its symmetry kept. That widened the gap by 0.26 eV. DD-RSH-CAM's share of exact exchange falls from 100% at short range to 19% at long range, which is the inverse of the crystal's electronic permittivity, and is half way between at 0.3 Å. Where a band edge is made of d levels whose shell isn't full, DD-RSH-CAM's gap can be far too wide: by 1 to 3 eV in the monoxides from MnO to NiO (Liu et al., 2020, J. Phys.: Condens. Matter 32, 015502). In our tests it is 0.7 eV too wide in TiO₂, whose shell is empty, and in LiCoO₂, whose cobalt has no moment, it is 6.5 eV where HSE06 gives 4.2.", "At each structure's end our DFT code searched for a lower electronic state, with the net spin free. The atoms were held in that search, so it can miss a state that is lower only once they have moved. For the states that count it found none more than 0.03 eV lower.", "With r²SCAN, VASP also relaxed the states that are stable or nearly so in a larger supercell, of 130 atoms whose images lie 12.7 Å apart, and corrected them likewise. That changed their energies by −0.08 eV at +1 and +0.23 eV at 0. DD-RSH-CAM wasn't run in that cell, and its energies at those charges are given the same changes. A still larger cell might move a level by up to as much again, either way. Any other charge takes the change of the nearest one that was repeated without a trapped carrier. Where its own electron is spread and not trapped, that state takes the change of the one without it.", "As the Fermi level rises through the gap, the defect's charge goes from +1 to 0. (+1/0) lies 4.29 eV above the valence-band top and 0.90 eV below the conduction-band bottom. No negative state was found to be stable in the gap (but no starting structure put a second electron into the first one's distortion).", "Counting from the valence-band top, the study from r²SCAN's energies, in HSE06's gap of 4.0 eV, has (+1/0) at 3.94 eV. That puts (+1/0) 0.02 eV below HSE06's conduction-band bottom. That study's energy at a charge of 0 isn't plain r²SCAN's, whose self-interaction tends to spread a carrier. The trapped electron's energy is taken from its orbital, as calculated in the same structure without that carrier. Not all of that study's levels are settled.", "At a charge of +1, it has 2 Ti at 2.42 Å, 4 Ba at 2.92 to 3.08 Å and 5 O at 2.92 to 2.94 Å, where O had 2 Ti at 1.82 to 2.22 Å, 4 Ba at 2.75 to 2.96 Å and 5 O at 2.85 to 2.93 Å. At a charge of 0, with one unpaired electron and 83% of the atoms' spin on one Ti, it has 2 Ti at 2.42 Å, 5 O at 2.92 to 2.95 Å and 4 Ba at 2.96 to 3.06 Å, where O had 2 Ti at 1.82 to 2.22 Å, 4 Ba at 2.75 to 2.96 Å and 5 O at 2.85 to 2.93 Å.", "The defect's own relaxation in DD-RSH-CAM gained 0.13 eV at +1 and 0.32 eV at 0.", "At a charge of 0 the defect can capture a hole from the valence-band top, which frees 4.29 eV. The atoms then move, by 1.9 amu^½ Å in mass-weighted distance, and give 1.34 eV to phonons, so the emission peaks at 2.95 eV. That relaxation includes its change of +0.01 eV from the first supercell to the larger one in r²SCAN, since that cell changed the two charges' energies unequally. Of the first supercell's 1.33 eV, 0.34 eV is the correction for the cell's size, mostly for the ions' polarisation beyond it. The motion and its forces are only those within the cell. By the forces that set off that motion, the phonons' mean energy is 75 meV, and so the Huang–Rhys factor is 18. That makes the band 0.75 eV wide at half its height in the cold, and 0.79 eV at 300 K. The two states' parabolas cross 1.6 eV up, which is the classical barrier to capture without light. Any error in DD-RSH-CAM's gap passes into these energies. Stiff modes rule the phonons' mean energy, so the Huang–Rhys factor is a lower bound. This hybrid's light, as it's calculated here, wasn't checked against measurement."]}, "run_times": ["HSE06 single point, with a search for lower states, in our DFT code, 2 runs (60 atoms): 170 to 247 s each on 8 vCPUs (AMD EPYC).", "HSE06 relaxation, with a search for lower states, in our DFT code, 3 runs (60 atoms): 240 to 2,379 s each on 8 vCPUs (AMD EPYC, Intel Xeon).", "HSE06 band edges of the host in our DFT code (5 atoms): 7 s on 16 vCPUs (AMD EPYC).", "HSE06 relaxation of the host's own cell in our DFT code (5 atoms): 13 s on 8 vCPUs (AMD EPYC).", "HSE06 band edges of the host in our DFT code (5 atoms): 16 s on 8 vCPUs (Intel Xeon).", "DD-RSH-CAM single point, with a search for lower states, in our DFT code, 2 runs (60 atoms): 312 to 341 s each on 8 vCPUs (AMD EPYC, Intel Xeon).", "DD-RSH-CAM relaxation, with a search for lower states, in our DFT code, 3 runs (60 atoms): 403 to 2,398 s each on 8 vCPUs (AMD EPYC, Intel Xeon).", "DD-RSH-CAM band edges of the host in our DFT code (5 atoms): 13 s on 16 vCPUs (AMD EPYC).", "DD-RSH-CAM relaxation of the host's own cell in our DFT code (5 atoms): 23 s on 8 vCPUs (AMD EPYC).", "DD-RSH-CAM band edges of the host in our DFT code (5 atoms): 83 s on 8 vCPUs (Intel Xeon).", "HSE06 single point of a reference in our DFT code, 2 runs (2 to 4 atoms): 10 to 15 s each on 8 vCPUs (AMD EPYC).", "r²SCAN single point, with a search for lower states, in our DFT code, 3 runs (60 atoms): 25 to 60 s each on 8 vCPUs (AMD EPYC, Intel Xeon).", "r²SCAN single point of a reference in our DFT code, 2 runs (2 to 4 atoms): 4 to 9 s each on 8 vCPUs (AMD EPYC, Intel Xeon)."]}